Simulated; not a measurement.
{"formula": "Li2O2", "space_group": "C2/m", "property": "quasiparticle band gap", "method": {"name": "G₀W₀ from r²SCAN, without phonons or spin–orbit coupling", "program": "dft", "known_error": "In our tests on 25 oxides such as SnO₂, CaO and LaAlO₃, G₀W₀ from r²SCAN missed 12 measured band gaps by 0.4 eV on average, either way, and lay 0.3 above 13 edges of absorption."}, "notes": ["Excitons absorb light below this gap: by some tens of meV in a covalent semiconductor, by up to several tenths of an eV in an oxide, and by 1 to 4 eV where molecular ions or separate groups, such as NO₂⁻ or VO₄³⁻, hold them.", "The DFT code gives the quasiparticle levels, and our own scripts extrapolate them in plane waves and k-points and interpolate them onto a denser mesh of k-points.", "Coordinates of k are in the reciprocal axes of the conventional cell."], "caution": "Some of these results are doubtful; see the notes after them.", "structure": {"cell": {"a": 5.631, "b": 3.473, "c": 3.885, "beta": 112.48}, "sites": [["Li", "4i", 0.2167, 0, 0.2509], ["O", "4i", 0.1133, 0, 0.6837]], "relaxed_in": "r²SCAN", "starting_structure": "a calculated one from the Alexandria database"}, "values": {"band_gap_eV": 6.7, "gap_type": "indirect", "valence_top_at": "zone-boundary point k = (1, 0, 0)", "conduction_bottom_at": "zone-boundary point k = (0, 0, 0.5)", "least_direct_gap_eV": 6.91, "least_direct_gap_at": "zone-boundary point k = (0, 0, 0.5)", "numerical_error_eV": 0.06, "quasiparticle_weight_at_valence_top": 0.78, "quasiparticle_weight_at_conduction_bottom": 0.81, "gap_between_the_same_states_in_r²SCAN_eV": 3.28, "gap_between_the_same_states_with_bare_exchange_eV": 14.8}, "measured": ["Measured on Li2O2 (P63/mmc): optical gap 3.0 eV (powder, 295 K, UV/Vis diffuse reflectance)."], "ground_state": {"method": "r²SCAN", "program": "dft", "energy_above_hull_meV_per_atom": 22, "band_gap_eV": 3.28, "magnetic_order": "none"}, "notes_on_the_results": {"notes": ["On 288 k-points, with the screening and the empty bands cut off at 100 eV, G₀W₀'s gap is an unconverged 6.39 eV. Extrapolating the mesh, from 128 and 288 points, changes that by 0.00 eV. Extrapolating the basis, by runs with harder PAW files and cutoffs of up to 600 eV on a coarser mesh, changes it by +0.31 eV. The numerical error is about ±0.06 eV, mostly from the basis.", "G₀W₀ more than doubles r²SCAN's gap, so it depends more than usual on that start. In our tests on 14 such crystals, a start from HSE06 gave 0.1 to 1.3 eV more, with a median of 0.45.", "The remaining notes are on the crystal's structure and ground state.", "The crystal lies 22 meV per atom above another structure of this formula, one from the Materials Project in space group P6_3/mmc."]}, "run_times": {"this_property": ["G₀W₀@r²SCAN quasiparticle energies with their ground state, 5 runs (4 atoms): from 4 s (18 k-points, 89 bands, 100 eV screening cutoff) to 19 s (288 k-points, 89 bands, 100 eV screening cutoff) on 4 vCPUs (AMD EPYC), summing to 53 s.", "G₀W₀@r²SCAN quasiparticle energies with their ground state (4 atoms, 18 k-points, 1,180 bands, 600 eV screening cutoff): 14 s on 16 vCPUs (AMD EPYC).", "r²SCAN single point with band energies (4 atoms, 245 k-points, bands at 109 k-points): 5 s on 4 vCPUs (AMD EPYC).", "Together these used 7.6 vCPU-minutes."]}}